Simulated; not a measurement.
{"formula": "HgSe", "space_group": "F-43m", "property": "relaxed structure and ground state", "method": {"name": "vdW-DF3-opt2", "program": "VASP 6.6.1", "in_general": "The crystal is relaxed with density functional theory in VASP, a plane-wave PAW code, using vdW-DF3-opt2, a nonlocal van der Waals functional, with spin. DFT starts from a learned potential's guess (PET-MAD or PET-OMat) where that lies near the starting structure, and from the starting structure too where the guess goes far. A few collinear magnetic orders are tried wherever a moment survives, and the relaxation keeps the starting symmetry unless such an order lowers it. All this is at 0 K, for perfectly ordered crystals, without zero-point energy, spin–orbit coupling or a Hubbard U. VASP gives the energies, forces and stresses, and our own optimiser moves the atoms and the cell, with the stress corrected for the finite cutoff."}, "values": {"volume_Å3_per_atom": 29.78, "density_g_per_cm3": 7.8, "formation_energy_eV_per_atom": -0.136, "band_gap_eV": 0.0, "magnetic_order": "none"}, "structure": {"cell": {"a": 6.199}, "sites": [["Hg", "4a", 0, 0, 0], ["Se", "4c", 0.25, 0.25, 0.25]], "relaxed_in": "vdW-DF3-opt2", "starting_structure": "a measured one from the Crystallography Open Database", "before_relaxation": {"space_group": "F-43m", "cell": {"a": 6.072}, "sites": [["Hg", "4a", 0, 0, 0], ["Se", "4c", 0.25, 0.25, 0.25]]}}, "measured": ["Measured at an unlisted temperature: a = 6.084 Å (Earley, American Mineralogist 35, 337, 1950; COD 9000047). The relaxed volume is 5.8% larger.", "The calculation began from the structure of COD 1538962 (Inorganic Materials (USSR) 25, 198, 1989)."], "notes_on_the_results": {"notes": ["Relaxed HgSe: space group F-43m, 2 atoms in the primitive cell, 29.78 Å³ per atom, 7.80 g/cm³", "Neighbours: Hg has 4 Se at 2.68 Å [HgSe₄ tetrahedron]. Se has 4 Hg at 2.68 Å.", "Formation energy: −0.136 eV per atom, from bcc Hg (space group Im-3m; vdW-DF3-opt2 puts this form 17 meV per atom lower than α-Hg) and trigonal Se (space group P3_121).", "Magnetism: no moments. No lower state came from starting with parallel spins.", "Band gap (vdW-DF3-opt2): none, or under 0.05 eV, as the valence and conduction bands touch or nearly do. The density of states at the Fermi level, averaged over about 0.1 eV, is under 0.02 per eV per atom."]}, "run_times": {"this_calculation": ["VASP, vdW-DF3-opt2 single point, 3 runs (2 atoms, light settings): from 10 s (4×4×4 k-mesh, spin-polarised) to 20 s (9×9×9 k-mesh, spin-polarised) on 16 vCPUs (AMD EPYC), summing to 40 s.", "The learned potential PET-OMat, finite-difference Hessian to precondition DFT's relaxation, 2 runs (2 atoms): 7 to 11 s each on 4 vCPUs (AMD EPYC).", "VASP, vdW-DF3-opt2 relaxation, 2 runs (2 atoms, 3 steps): 30 s (9×9×9 k-mesh) and 50 s (12×12×12 k-mesh) on 16 vCPUs (AMD EPYC).", "VASP, vdW-DF3-opt2 single point with band energies (2 atoms, 9×9×9 k-mesh, bands at 302 k-points): 47 s on 16 vCPUs (AMD EPYC).", "Together these used 46 vCPU-minutes."]}}